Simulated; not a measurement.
{"formula": "Mg2Pd3Zn4", "space_group": "C2/m", "property": "orbital make-up of the electronic states", "method": {"name": "r²SCAN, with Löwdin's projections of the states", "program": "our DFT code", "known_error": "In our tests on 61 crystals, our DFT code and VASP agreed within 0.05 eV on a centre and 1 point on a share nine times in ten, but another choice of orbitals often changes a share by 10 to 60% of itself, and typically moves a centre by 0.1 eV, or by 0.3 for an early metal's d and 0.7 for a metal's p."}, "notes": ["Our DFT code projects the states on free atoms' orbitals, made orthogonal by Löwdin's method, and our own script averages over energy, so counts and shares are approximate.", "A shell's centre is the mean energy of the middle 80% of its filled states, over all its element's atoms, and its marks are the means around their 10% and 90% points. Its count includes its share of the bonds, so a formally empty shell has one too.", "In our tests against measurement (in arXiv:1505.05245 and arXiv:2007.11150), r²SCAN put the d states of Zn and Cd 1.6 to 3.2 eV too high.", "Energies are from the Fermi level, and states are counted down to −12 eV, or −17 for Zn 3d. A shell may have gaps between its marks, so its centre is a mean and needn't be a level. Weight in a distant band can pull a mark far out, and the centre too.", "Densities of states are of both spins, and are converged to about 5%, except beside narrow peaks and in dips. Those at the Fermi level are averaged over about 0.1 eV, so beside a steep edge they take in its tail."], "caution": "Some of these results are doubtful; see the notes after them.", "structure": {"cell": {"a": 9.07, "b": 3.902, "c": 8.212, "beta": 113.64}, "sites": [["Mg", "4i", 0.3368, 0, 0.772], ["Pd", "2a", 0, 0, 0], ["Pd", "4i", 0.331, 0, 0.4304], ["Zn", "4i", 0.0073, 0, 0.346], ["Zn", "4i", 0.3306, 0, 0.1092]], "relaxed_in": "r²SCAN", "starting_structure": "a calculated one from the Alexandria database"}, "values": {"filled_shells": {"Pd 4d": {"electrons_per_atom": 9.6, "centre_eV": -3.25, "lower_mark_eV": -4.8, "upper_mark_eV": -1.9}, "Zn 3d": {"electrons_per_atom": 10.0, "centre_eV": -7.52, "lower_mark_eV": -7.9, "upper_mark_eV": -7.1}}, "states_at_the_fermi_level_per_eV_per_atom": 0.27, "mean_states_per_eV_per_atom_in_ranges_from_the_fermi_level": {"−1.5 to 0 eV": 0.34, "−0.3 to 0 eV": 0.28, "0 to 0.3 eV": 0.27, "0 to 1.5 eV": 0.23}, "shares_at_the_fermi_level_percent": {"Pd 4d": 17, "Zn 3d": 1, "the rest": 82}, "states_at_the_fermi_level_per_eV_per_atom_of_its_element": {"Pd 4d": 0.14, "Zn 3d": 0.005}}, "ground_state": {"method": "r²SCAN", "program": "our DFT code", "energy_above_hull_meV_per_atom": 43, "magnetic_order": "none"}, "notes_on_the_results": {"notes": ["Within 1.5 eV of the Fermi level the density of states, per eV and atom and averaged over about 0.1 eV, is highest (0.43) at the lower end of that range. Within 1.5 eV of the Fermi level it is lowest (0.20) at +0.85 eV.", "The rest of the states lies in shells that aren't named, such as most elements' outer s, or in no orbital, as between the atoms. At the Fermi level it is so large that the named shells are a poor description. Most metals' empty p shells aren't projected on, so their neighbours' counts and shares take in part of that weight."]}, "run_times": {"this_property": ["Our DFT code, r²SCAN single point with density of states (9 atoms, 10×10×10 k-mesh, 19×19×19 k-mesh for the density of states): 82 s on 16 vCPUs (AMD EPYC)."]}}